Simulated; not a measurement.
{"formula": "UTeO5", "space_group": "Pbcm", "property": "spin–orbit splittings at the band edges", "method": {"name": "r²SCAN with spin–orbit coupling", "program": "dft", "known_error": "In our tests on 11 semiconductors with no atom heavier than tellurium, r²SCAN's split-off energies were typically 5% under the measured ones (in Carrier and Wei, arXiv:cond-mat/0403409), while its gaps are usually too narrow, and its spin splittings have had only one test against measurement (Sakano et al., arXiv:1205.3005)."}, "notes": ["The bands, and so the gap, were made self-consistent with spin–orbit coupling, with no atom moved.", "The crystal has an inversion, which with time reversal keeps every level twofold, so no band's spins are split.", "Coordinates of k are in the reciprocal axes of the conventional cell.", "The remaining notes are on the crystal's structure and ground state.", "Where empty 5f levels set the gap, that in r²SCAN+rVV10 can be far narrower than a hybrid functional's, and we haven't tested it against measurement.", "With spin–orbit coupling a gap in r²SCAN+rVV10 is usually too narrow, so it needn't be nearer the real one than the gap without."], "values": {"r²SCAN_gap_without_the_coupling_eV": 2.34, "r²SCAN_gap_with_the_coupling_eV": 1.98, "valence_top_at": "near k = (0.5, 0.5, 0.42)", "conduction_bottom_at": "zone-boundary point k = (0.5, 0, 0)", "valence_spin_splitting_meV": 0, "valence_spin_splitting_coefficient_α_eV_Å": 0, "conduction_spin_splitting_meV": 0, "conduction_spin_splitting_coefficient_α_eV_Å": 0}, "structure": {"cell": {"a": 5.258, "b": 10.119, "c": 7.801}, "sites": [["U", "4d", 0.03, 0.0132, 0.25], ["Te", "4c", 0.3775, 0.25, 0], ["O", "4d", 0.2485, 0.6142, 0.25], ["O", "4d", 0.2663, 0.216, 0.25], ["O", "4d", 0.3136, 0.9124, 0.25], ["O", "8e", 0.1532, 0.1026, 0.5212]], "relaxed_in": "r²SCAN+rVV10", "starting_structure": "a measured one from the Crystallography Open Database"}, "ground_state": {"method": "r²SCAN+rVV10", "program": "dft", "energy_above_hull_meV_per_atom": 0, "magnetic_order": "none"}, "notes_on_the_results": {"notes": ["Without the coupling, the conduction edge at the zone-boundary point k = (0.5, 0, 0) has three levels within 86 meV. With it, the second pair of levels there lies 86 meV higher than the first, and the third 123 meV higher. The closest fit to one threefold level has a split-off energy of 72 meV. That doesn't count as a value, since they may be unrelated f levels of U.", "Without the coupling, the valence edge isn't a threefold level that lies clear of the other bands, so it gets no split-off energy."]}, "run_times": {"this_property": ["r²SCAN single point (28 atoms, 24 k-points): 40 s on 4 vCPUs (AMD EPYC).", "r²SCAN single point (28 atoms, 96 k-points): 23 s on 16 vCPUs (AMD EPYC).", "r²SCAN single point with band energies, 2 runs (28 atoms, 24 k-points): 18 s (bands at 25 k-points) and 29 s (bands at 57 k-points) on 16 vCPUs (AMD EPYC).", "r²SCAN+SOC single point with band energies (28 atoms, 24 k-points, with a search for the band edges over many further k-points): 17 min on 16 vCPUs (AMD EPYC).", "Together these used 5.0 vCPU-hours."]}}